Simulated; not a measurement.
{"formula": "Cu2Al2SeS3", "space_group": "C2", "property": "point defect", "of": {"defect": "F on Se's site"}, "method": {"name": "r²SCAN supercell at one k-point, searched from several starting structures in PBEsol, corrected for its size, and set against HSE06's band edges", "program": "VASP 6.6.1, with our DFT code for the band edges and the permittivity, and pydefect 0.10.1 for the correction", "known_error": "Twenty donors' levels were 0.15 eV from measured ones on average, but the seven deeper than 0.1 eV were 0.4 off and the worst 1.4; formation energies were 0.5 eV off for Schottky and Frenkel pairs, nearly all in halides, and a like calculation of neutral oxygen vacancies was 0.8 eV off."}, "notes": ["Charges from +1 to −3 were calculated, in a supercell of 48 atoms whose images lie 10.0 Å apart. There, at one mean-value k-point, away from Γ, VASP relaxed 18 defect structures with PBEsol, and then, with r²SCAN, the best at each charge that the defect held. A relaxation stops, often at its first step in the second functional, once it is predicted to gain under 4 meV more in the first or 8 meV in the second, and that gain is counted. One that runs out of steps may have up to 50 meV left. The size correction (after Kumagai and Oba) uses a static permittivity of 8.1 to 8.4 by axis.", "F₂ is taken as no richer than at 1000 K and 1 bar, and all else is at 0 K.", "The remaining notes are on the crystal's structure and ground state.", "r²SCAN puts Cu's and Ag's filled d levels too high, so such a compound's gap is typically 0.6 to 1.1 eV too narrow, and can close."], "caution": "Some of these results are doubtful; see the notes after them.", "values": {"host_band_gap_eV": 2.85, "stable_charges": [1, -1], "transition_levels": [{"charges": "+1/-1", "above_valence_band_eV": 2.08, "below_conduction_band_eV": 0.77}], "formation_energy_with_fermi_level_at_valence_band_top_eV": {"+1": 0.67, "-1": 4.83, "-2": 7.89, "-3": 10.74}, "formation_energy_with_fermi_level_in_mid_gap_eV": 2.1, "growth_for_these_energies": {"favours_the_defect": "most", "chemical_potentials_from_elements_at_0_K_eV": {"F": -4.82, "Se": -0.99}, "in_equilibrium_with": ["the phases into which the crystal would decompose, in its place", "elemental Cu", "solid CuAlS₂ from the Materials Project", "solid AlF₃ from the Materials Project", "solid CuAl₅Se₈ (structure by analogy)"]}}, "structure": {"cell": {"a": 11.871, "b": 5.365, "c": 5.369, "beta": 116.57}, "sites": [["Cu", "4c", 0.1321, 0, 0.8676], ["Al", "4c", 0.1274, 0.5205, 0.3839], ["Se", "2a", 0, 0.2625, 0], ["S", "2b", 0, 0.7578, 0.5], ["S", "4c", 0.2501, 0.2652, 0.7413]], "relaxed_in": "r²SCAN", "starting_structure": "a calculated one from the Open Quantum Materials Database"}, "ground_state": {"method": "r²SCAN", "program": "our DFT code", "energy_above_hull_meV_per_atom": 5, "magnetic_order": "none"}, "notes_on_the_results": {"notes": ["Aligned by the mean electrostatic potential, HSE06's valence-band top lies 0.79 eV below r²SCAN's, and its conduction-band bottom 0.03 eV above r²SCAN's, whose gap is 2.03 eV with the supercell's settings. Unless it is said below, a deep level stays put while those edges move, so its depth changes by that edge's shift.", "The level (+1/−1) takes more than one electron at once (negative U), and there the charge 0 lies 0.20 eV higher with its electron self-trapped (and its self-interaction taken out).", "At a charge of +1, it has 2 Al at 1.86 Å, where Se had 2 Al at 2.38 Å and 2 Cu at 2.44 Å (of which 2 Cu are now 3.57 to 3.61 Å away), and lies 0.9 Å off the site. At a charge of −1, it has 2 Al at 1.71 to 2.34 Å, where Se had 2 Al at 2.38 Å and 2 Cu at 2.44 Å (of which 2 Cu are now 2.98 to 3.02 Å away), and lies 0.9 Å off the site, and one Cu atom has moved 1.2 Å off its site.", "At a charge of −3 it or the atoms near it can rearrange, but the best such structure that was found misses being stable by 0.21 eV where it comes nearest: it has 1 Al at 1.78 Å and 1 Cu at 2.25 Å, where Se had 2 Al at 2.38 Å and 2 Cu at 2.44 Å (of which 1 Cu is now 2.94 Å away and 1 Al is now 3.42 Å away), and lies 1.8 Å off the site, and 2 Cu atoms have moved 1.2 to 1.4 Å towards the defect's site.", "These energies put the crystal 5 meV per atom above its competing phases of other formulas, which is within the functional's error, so it is taken as level with them, which narrows the chemical potentials' range or fixes them.", "The following capture's numbers are only for information, and aren't settled, since one of its two states is never stable. At a charge of 0 the defect can capture a hole from the valence-band top, which frees 2.28 eV. The atoms then move, by 3.3 amu^½ Å in mass-weighted distance, and give 0.86 eV to phonons, so the emission peaks at 1.42 eV. Of that relaxation, 0.07 eV is the correction for the cell's size, mostly for the ions' polarisation beyond it. The motion and its forces are only those within the cell. By the forces that set off that motion, the phonons' mean energy is 38 meV, and so the Huang–Rhys factor is 22. That makes the band 0.43 eV wide at half its height in the cold, and 0.54 eV at 300 K. The two states' parabolas cross 0.58 eV up, which is the classical barrier to capture without light. Any error in HSE06's gap passes into these energies. This capture is at the level (+1/0), 2.28 eV above the valence-band top and 0.57 eV below the conduction-band bottom. That isn't among the levels above, since the state at a charge of 0 misses being stable by 0.20 eV where it comes nearest. In that state the electron traps itself. 30% of its orbital is on one Al, with 22% in all on two S, 7% on one F and 7% on one Cu nearby. The Al's bond to F, of 1.86 Å, lengthens by 0.17 Å, and its 3 bonds to S, of 2.24 to 2.28 Å, lengthen by 0.17 Å. The Al moves 0.27 Å relative to those neighbours.", "With the Fermi level at the valence-band top, the formation energy is 2.95 eV at a charge of 0. By these runs that charge is never stable.", "The size correction reaches 2.3 eV, so the energy at a charge of −3 is less sure. Only the nearest neighbours are listed, so longer bonds may be left out. HSE06 often makes so wide a gap too narrow, by a few tenths of an eV or, in the widest, by over 2 eV, so levels may lie further from one edge or both than is given, and one just inside the true gap may be missed. The edges' error also passes into the formation energies of charged states, and of those with a shallow or localised carrier."]}, "run_times": {"this_property": ["Our DFT code, r²SCAN single point (8 atoms, 60 k-points): 7 s on 4 vCPUs (AMD EPYC).", "Our DFT code, HSE06 single point with band energies (8 atoms, 60 k-points, bands at 2 k-points): 55 s on 16 vCPUs (AMD EPYC).", "Our DFT code, r²SCAN single point with band energies (8 atoms, 128 k-points, bands at 4 k-points): 12 s on 4 vCPUs (AMD EPYC).", "Our DFT code, r²SCAN DFPT Γ-point phonons, permittivity and Born charges with their ground state (8 atoms, 96 k-points, further k-points of its own for the field's response): 36 s on 16 vCPUs (AMD EPYC).", "pydefect, finite-size charge corrections, 22 runs: 1 to 3 s each on 4 vCPUs (AMD EPYC), summing to 48 s.", "Its runs, timed or not, include those on the perfect crystal, and any on an element, but not those behind its hull of competing phases."]}}